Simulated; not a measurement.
{"material": "amorphous SiO₂/largely crystalline HfO₂ with an oxide layer of 75% Sr and 25% Tc", "family": "dipole layers between amorphous silica and largely crystalline hafnia", "design": {"dopant": "Tc", "codopant": "Sr", "share": 75}, "added_cations_1e14_per_cm2": {"Sr": 5.44, "Tc": 1.81}, "method": "Learned potentials made this structure. NEP89 quenched the two films, and PET-MAD relaxed them, and then, with every mass set to 25 u, melted the middle of the stack at 5000 K, held it at 3200 K for 4.5 ps, cooled it to 1400 K in 9 ps and then to 100 K, and relaxed it. r²SCAN at 500 eV (PAW, Γ point, dipole correction) then relaxed it for up to 12 steps, towards 0.12 eV/Å. Atoms tagged 0 stayed where the potentials put them, and those tagged 2 moved as one body. The undoped stacks' and crystalline oxides' values were calculated beforehand in the DFT code, with the same PAW files. A threshold shift is the vacuum step of a blank, which is the same stack with a layer of HfO₂, less this stack's. In trials with Tc alone, no chain of bonds joined the silica to the hafnia in 8 of 11 cells. The shift of such a cell is that of two separate faces with the oxide between them, and not of a bonded gate stack.", "check_against_measurements": "This method missed its check: for six elements, differences between mean shifts were 0.32 V off, where 0.25 was allowed and predicting no change gives 0.44. That supports a large change's direction, and not its size. The other quantities are unchecked. Measured with Sr alone, in other stacks: the most negative of five caps of unknown dose (Kirsch et al., Applied Physics Letters, 2008), whose shifts were 0.25 to 0.6 V in size (Sivasubramani et al., VLSI Symposium 2007). No measured shift was compared for Tc.", "limits": "There is no silicon channel, gate metal or fixed charge, and the layer was put at the interface by hand. The potentials have no explicit long-range electrostatics. PET-MAD's energies favour large dipoles more than r²SCAN's do, so it probably exaggerates differences between layers. The slab's free faces can set its gap. The melt's height is fixed by an assumed volume for each oxide, which the added thickness mostly repeats.", "note": "This is one small glass. Its step scatters from glass to glass by 0.6 to 1.2 V, depending on the layer, so only the mean of many is a prediction. A state's shares are as the DFT code divides it among the atoms, and another division would give other shares.", "zero_of_the_shifts": "The blank only adds HfO₂ to HfO₂, which should shift nothing, yet its vacuum step lies 0.26 ± 0.05 V from that of the stack with no layer, for an unknown cause. So the zero of these shifts is unsure by about that much, and those from the blank were mostly more negative than the measured ones.", "threshold_shift_of_all_cells_V": {"mean": -0.883, "standard_error": 0.09, "cells": 110, "mean_from_the_stack_with_no_layer": -0.602}, "r2SCAN": {"vacuum_step_hafnia_less_silica_eV": -0.118, "slab_gap_eV": 0.276, "highest_filled_state_shares": {"O": 0.32, "Si": 0.03, "Hf": 0.0, "Sr": 0.0, "Tc": 0.65}, "lowest_empty_state_shares": {"O": 0.48, "Si": 0.0, "Hf": 0.02, "Sr": 0.01, "Tc": 0.49}, "threshold_shift_V": -1.504, "largest_force_left_eV_per_angstrom": 0.617, "dopants": {"Sr": {"effective_coordination_number": 5.53, "oxygen_bond_angstrom": 2.533, "share_of_its_oxygens_on_Si": 0.31, "share_of_its_oxygens_on_Hf": 0.72}, "Tc": {"effective_coordination_number": 4.28, "oxygen_bond_angstrom": 1.818, "share_of_its_oxygens_on_Si": 0.36, "share_of_its_oxygens_on_Hf": 0.45}}, "Si_O_Si_bridges": 43, "oxygens_on_one_Si": 10, "O_O_bonds": 1}, "structure_from_the_learned_potentials": {"cell_angstrom": [10.5, 10.5, 30.0], "elements": "O Si O Si O O O Si Si Si Si O O O O O O O Si O O O O O O O O Si Si O O O Si Si Si Si O O O O O Si O Si Si O O Si O O O Si Si Si O O Si O O O O O O O O O O Si Si O O Si O O O O Hf O Hf O Hf O O O O O O O Hf O O O O Hf O Hf Hf Hf Hf Hf O O O O O O O O Hf Hf O O O O O O O O Hf Hf O O Hf O Hf O O Hf O Hf O Hf O O Hf O Hf O Hf Hf O Hf O O O O Sr Tc Tc O O O O O Sr O O O Sr Sr O O Sr O Sr", "tags": "111000110111011110001100110111010010110011110001111000000001000001000001122112111111121221121221221122221211112111222112122222222112112122121122111111111111111111111", "positions_angstrom": [[8.598, 4.256, 12.271], [7.227, 8.848, 15.603], [6.486, 2.773, 9.802], [8.991, 2.382, 6.46], [5.299, 9.043, 7.36], [9.316, 6.219, 5.375], [3.707, 2.703, 15.83], [7.387, 8.712, 12.58], [4.609, 7.704, 7.943], [2.037, 3.435, 11.202], [4.331, 4.938, 12.609], [1.855, 10.16, 10.226], [9.418, 9.768, 7.722], [8.679, 1.107, 10.029], [7.032, 5.407, 9.813], [4.096, 6.371, 11.883], [4.532, 4.893, 9.597], [3.86, 3.095, 8.248], [1.38, 1.75, 6.82], [6.755, 5.609, 5.367], [5.908, 9.301, 16.425], [4.614, 7.755, 9.596], [10.026, 8.776, 5.374], [5.055, 3.831, 6.108], [5.625, 4.253, 11.808], [3.44, 8.841, 11.793], [8.08, 2.36, 7.814], [4.533, 7.797, 11.248], [9.871, 4.82, 11.495], [0.102, 5.978, 12.385], [10.437, 7.407, 7.572], [6.049, 8.085, 11.907], [5.292, 5.45, 6.041], [2.692, 6.386, 6.392], [2.625, 0.89, 9.521], [8.342, 5.941, 9.0], [0.758, 8.431, 12.745], [9.579, 5.434, 9.982], [0.071, 2.704, 6.733], [8.96, 0.892, 5.756], [1.994, 4.382, 9.881], [9.303, 10.296, 10.811], [0.446, 3.506, 11.593], [10.176, 7.315, 13.213], [9.948, 10.167, 6.224], [8.339, 5.241, 7.56], [8.464, 3.611, 5.542], [7.44, 1.632, 9.087], [7.965, 9.907, 11.667], [8.58, 7.584, 12.74], [0.07, 2.185, 14.867], [4.161, 2.634, 6.726], [5.199, 0.071, 7.875], [8.218, 5.172, 5.941], [0.951, 0.298, 6.221], [2.693, 2.35, 6.054], [10.4, 7.28, 5.941], [2.547, 5.174, 7.485], [3.906, 0.121, 8.853], [9.929, 9.007, 10.033], [8.208, 7.57, 8.841], [5.4, 6.366, 7.408], [3.919, 6.022, 5.357], [6.625, 0.3, 8.582], [1.715, 1.569, 8.383], [2.713, 2.021, 10.724], [4.995, 1.237, 6.749], [9.597, 8.398, 8.572], [3.162, 4.442, 8.812], [3.12, 7.67, 7.286], [1.366, 6.71, 5.54], [5.937, 4.29, 10.199], [3.089, 5.545, 16.311], [1.755, 9.678, 24.638], [1.756, 6.18, 24.643], [5.133, 0.741, 18.797], [6.652, 6.269, 19.09], [1.754, 2.677, 24.639], [8.306, 3.516, 16.962], [0.255, 7.232, 20.11], [8.965, 7.89, 20.476], [2.886, 7.58, 19.176], [5.758, 8.318, 18.959], [7.767, 6.44, 20.809], [10.259, 7.133, 14.791], [4.16, 4.43, 22.629], [5.456, 5.978, 17.503], [9.41, 4.436, 22.628], [2.906, 7.928, 24.214], [7.826, 1.889, 20.412], [2.804, 9.719, 20.493], [9.414, 7.928, 22.629], [7.109, 9.364, 14.041], [2.902, 0.928, 24.211], [6.681, 0.93, 22.826], [3.477, 1.632, 17.451], [0.32, 9.678, 23.109], [5.571, 6.18, 23.113], [9.424, 7.183, 16.746], [4.337, 8.135, 20.43], [9.407, 0.934, 22.626], [1.435, 4.43, 22.824], [9.446, 9.682, 24.577], [9.444, 2.682, 24.579], [5.154, 2.586, 20.907], [9.448, 6.18, 24.585], [8.401, 9.485, 16.564], [0.354, 0.426, 18.974], [4.718, 4.458, 16.327], [1.239, 8.84, 19.369], [6.685, 4.431, 22.823], [2.784, 10.326, 17.165], [9.228, 2.289, 15.48], [8.315, 7.255, 18.434], [4.156, 0.929, 22.629], [7.007, 6.179, 24.642], [4.197, 9.681, 24.587], [7.33, 4.285, 18.664], [6.81, 10.035, 18.173], [8.152, 0.93, 24.211], [5.372, 9.804, 21.062], [4.197, 6.177, 24.582], [8.156, 7.929, 24.213], [1.44, 7.929, 22.823], [2.903, 4.427, 24.213], [7.004, 2.682, 24.64], [6.687, 7.928, 22.825], [5.567, 2.681, 23.113], [7.006, 9.678, 24.639], [9.427, 0.76, 20.433], [10.46, 9.568, 21.049], [5.568, 9.678, 23.114], [9.757, 2.763, 18.446], [1.543, 2.424, 17.397], [0.317, 2.68, 23.11], [5.15, 6.276, 20.683], [8.154, 4.43, 24.212], [1.431, 0.929, 22.822], [4.034, 0.793, 20.599], [0.319, 6.181, 23.113], [9.52, 5.13, 16.668], [6.404, 2.575, 19.259], [4.162, 7.935, 22.632], [4.194, 2.679, 24.581], [2.67, 2.022, 19.567], [4.7, 3.364, 18.168], [9.088, 2.023, 13.015], [1.769, 9.857, 12.075], [0.887, 2.745, 19.132], [2.958, 4.045, 12.389], [4.808, 5.063, 14.123], [7.33, 1.562, 17.702], [0.41, 8.322, 17.526], [2.257, 0.396, 13.25], [3.577, 4.509, 20.205], [1.235, 4.393, 19.315], [6.807, 3.994, 15.806], [0.299, 2.381, 20.863], [7.228, 5.446, 13.942], [1.315, 4.245, 15.636], [7.609, 7.277, 15.577], [8.206, 9.712, 19.638], [0.293, 0.226, 16.578], [10.416, 0.304, 11.848], [3.818, 7.831, 16.947]]}, "structure_after_r2SCAN": {"cell_angstrom": [10.5, 10.5, 30.0], "elements": "O Si O Si O O O Si Si Si Si O O O O O O O Si O O O O O O O O Si Si O O O Si Si Si Si O O O O O Si O Si Si O O Si O O O Si Si Si O O Si O O O O O O O O O O Si Si O O Si O O O O Hf O Hf O Hf O O O O O O O Hf O O O O Hf O Hf Hf Hf Hf Hf O O O O O O O O Hf Hf O O O O O O O O Hf Hf O O Hf O Hf O O Hf O Hf O Hf O O Hf O Hf O Hf Hf O Hf O O O O Sr Tc Tc O O O O O Sr O O O Sr Sr O O Sr O Sr", "tags": "111000110111011110001100110111010010110011110001111000000001000001000001122112111111121221121221221122221211112111222112122222222112112122121122111111111111111111111", "positions_angstrom": [[8.384, 3.844, 11.981], [7.05, 8.742, 15.206], [6.446, 2.774, 9.762], [8.991, 2.382, 6.46], [5.299, 9.043, 7.36], [9.316, 6.219, 5.375], [3.374, 2.528, 15.32], [7.286, 8.599, 12.28], [4.609, 7.704, 7.943], [1.976, 3.384, 11.141], [4.169, 4.988, 12.457], [1.718, 10.23, 10.256], [9.418, 9.768, 7.722], [8.675, 1.13, 10.035], [7.009, 5.418, 9.782], [3.808, 6.352, 11.684], [4.535, 4.932, 9.52], [3.86, 3.095, 8.248], [1.38, 1.75, 6.82], [6.755, 5.609, 5.367], [5.67, 9.144, 15.933], [4.56, 7.768, 9.56], [10.026, 8.776, 5.374], [5.055, 3.831, 6.108], [5.494, 4.279, 11.724], [3.424, 8.942, 11.733], [8.08, 2.36, 7.814], [4.375, 7.793, 11.194], [9.705, 4.568, 11.462], [-0.281, 5.617, 12.65], [10.437, 7.407, 7.572], [5.907, 7.88, 11.865], [5.292, 5.45, 6.041], [2.692, 6.386, 6.392], [2.599, 0.852, 9.534], [8.342, 5.941, 9.0], [0.796, 7.939, 12.172], [9.542, 5.403, 10.014], [0.071, 2.704, 6.733], [8.96, 0.892, 5.756], [1.982, 4.37, 9.858], [9.176, 10.228, 10.762], [0.4, 3.397, 11.505], [10.066, 7.24, 12.936], [9.948, 10.167, 6.224], [8.339, 5.241, 7.56], [8.464, 3.611, 5.542], [7.43, 1.637, 9.085], [7.68, 9.76, 11.239], [8.509, 7.518, 12.351], [-0.454, 2.027, 14.458], [4.161, 2.634, 6.726], [5.199, 0.071, 7.875], [8.218, 5.172, 5.941], [0.951, 0.298, 6.221], [2.693, 2.35, 6.054], [10.4, 7.28, 5.941], [2.547, 5.174, 7.485], [3.906, 0.121, 8.853], [9.938, 9.009, 9.998], [8.208, 7.57, 8.841], [5.4, 6.366, 7.408], [3.919, 6.022, 5.357], [6.625, 0.3, 8.582], [1.715, 1.569, 8.383], [2.742, 2.009, 10.713], [4.995, 1.237, 6.749], [9.597, 8.398, 8.572], [3.162, 4.442, 8.812], [3.12, 7.67, 7.286], [1.366, 6.71, 5.54], [5.914, 4.298, 10.139], [2.752, 5.277, 15.864], [1.451, 9.412, 24.095], [1.452, 5.914, 24.1], [4.841, 0.517, 18.285], [6.381, 5.998, 18.59], [1.449, 2.411, 24.096], [7.949, 3.291, 16.42], [-0.01, 6.711, 19.887], [8.686, 7.567, 19.979], [2.663, 7.049, 18.754], [5.475, 8.05, 18.423], [7.451, 6.187, 20.323], [10.101, 7.584, 14.508], [3.856, 4.164, 22.086], [5.223, 5.789, 16.943], [9.106, 4.169, 22.085], [2.602, 7.662, 23.671], [7.568, 1.698, 19.877], [2.553, 9.352, 19.88], [9.109, 7.662, 22.086], [7.163, 9.415, 13.694], [2.598, 0.662, 23.668], [6.377, 0.664, 22.282], [3.163, 1.421, 16.961], [0.016, 9.412, 22.566], [5.267, 5.913, 22.57], [9.141, 6.973, 16.288], [4.114, 7.847, 19.931], [9.103, 0.668, 22.083], [1.131, 4.164, 22.281], [9.142, 9.416, 24.034], [9.14, 2.416, 24.036], [4.845, 2.3, 20.387], [9.144, 5.914, 24.042], [8.16, 9.248, 16.302], [-0.169, 0.592, 18.383], [4.421, 4.264, 15.867], [1.029, 8.171, 19.048], [6.381, 4.165, 22.28], [2.551, 10.115, 16.606], [8.905, 1.707, 15.377], [8.083, 6.937, 17.966], [3.852, 0.663, 22.086], [6.703, 5.913, 24.099], [3.893, 9.414, 24.044], [6.986, 4.05, 18.123], [6.512, 9.812, 17.742], [7.848, 0.664, 23.668], [5.083, 9.551, 20.517], [3.893, 5.911, 24.039], [7.852, 7.663, 23.67], [1.136, 7.663, 22.28], [2.599, 4.161, 23.67], [6.7, 2.416, 24.097], [6.383, 7.662, 22.282], [5.263, 2.415, 22.57], [6.702, 9.412, 24.096], [9.078, 0.48, 19.958], [10.242, 9.273, 20.432], [5.264, 9.412, 22.571], [9.455, 3.006, 17.914], [1.219, 2.198, 16.865], [0.013, 2.414, 22.567], [4.909, 5.988, 20.17], [7.85, 4.164, 23.669], [1.127, 0.663, 22.279], [3.689, 0.528, 20.056], [0.015, 5.914, 22.57], [9.074, 4.967, 15.877], [6.092, 2.336, 18.754], [3.858, 7.669, 22.089], [3.89, 2.413, 24.038], [2.38, 1.701, 19.011], [4.417, 3.144, 17.672], [8.296, 1.622, 13.024], [1.572, 9.678, 12.077], [0.468, 2.48, 18.564], [2.831, 4.023, 12.376], [4.678, 5.221, 13.932], [7.04, 1.36, 17.213], [0.139, 8.031, 17.275], [1.911, -0.059, 13.495], [3.284, 4.232, 19.7], [1.073, 4.056, 18.908], [6.497, 3.611, 15.172], [-0.025, 2.148, 20.328], [7.151, 5.293, 13.577], [1.196, 3.833, 14.89], [7.389, 7.169, 15.079], [7.873, 9.423, 19.225], [0.106, -0.122, 16.024], [10.098, 0.003, 12.026], [3.575, 7.583, 16.419]]}, "run_times": ["melt and quench of 2 cells with the learned potential PET-MAD, 64 runs (165 atoms): 2,570 to 5,866 s each on 4 vCPUs (AMD EPYC, Intel Xeon).", "r²SCAN relaxation, 127 runs (165 atoms): 171 to 1,228 s each on 16 vCPUs (AMD EPYC, Intel Xeon).", "HSE06 single point, 4 runs (165 atoms): 699 to 2,235 s each on 16 vCPUs (AMD EPYC, Intel Xeon)."]}